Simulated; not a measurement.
{"formula": "Ba2BeAs2", "space_group": "Ibam", "property": "band gap under pressure", "method": {"name": "r²SCAN+rVV10, from cells of slightly less and more volume with the shape and atoms relaxed, at 0 K", "program": "dft", "known_error": "In our tests of r²SCAN on nine mostly stiff crystals without moments, the gap's dE/d ln V was on average 1.0 eV from the measured one and its dE/dP 7 meV per GPa, though a soft crystal's error per GPa can be many times that."}, "caution": "The crystal's structure or ground state is in some doubt; see the notes after the results.", "structure": {"cell": {"a": 6.778, "b": 13.286, "c": 6.303}, "sites": [["Ba", "8j", 0.1963, 0.3613, 0], ["Be", "4a", 0, 0, 0.25], ["As", "8j", 0.1855, 0.1002, 0]], "relaxed_in": "r²SCAN+rVV10", "starting_structure": "a guess, made by putting other elements into another crystal's structure, and relaxing or resizing it with learned potentials"}, "values": {"gap_slope_with_pressure_meV_per_GPa": -73.4, "gap_slope_with_log_volume_eV": 3.1, "least_direct_gap_slope_with_log_volume_eV": 2.79, "hydrostatic_bulk_modulus_GPa": 42.2}, "ground_state": {"method": "r²SCAN+rVV10", "program": "dft", "energy_above_hull_meV_per_atom": 0, "band_gap_eV": 0.74, "magnetic_order": "none"}, "notes_on_the_results": {"notes": ["With 2% less and more volume (steps of 0.02 in ln V), and the shape and atoms relaxed, the pressure changes by +0.89 and −0.80 GPa, which is a bulk modulus of 42.2 GPa. Each 1% of volume changes a by 0.37%, b by 0.35% and c by 0.29%.", "The r²SCAN+rVV10 gap changes by −63 meV when squeezed and by +61 meV when stretched, so dE/d ln V is 3.10 eV and dE/dP is −73.4 meV per GPa.", "The least direct gap changes by −57 meV when squeezed and by +55 meV when stretched, so its dE/d ln V is 2.79 eV and its dE/dP is −66.1 meV per GPa.", "The remaining notes are on the crystal's structure and ground state.", "At its size, the gap in r²SCAN+rVV10 is typically 20 to 40% too narrow, by our tests, and can be under half the real one."]}, "run_times": {"this_property": ["r²SCAN+rVV10 relaxation in a fixed cell, 6 runs (10 atoms, 128 k-points): from 8 s (3 steps) to 18 s (4 steps) on 16 vCPUs (Intel Xeon), summing to 74 s.", "r²SCAN+rVV10 single point with band energies, 3 runs (10 atoms, 75 k-points, bands at 48 k-points): 6 to 8 s each on 16 vCPUs (Intel Xeon), summing to 20 s.", "Together these used 25 vCPU-minutes."]}}